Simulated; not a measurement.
{"title": "Selective deposition: Mo(MeCp)(CO)₂(NO) [dicarbonyl(methylcyclopentadienyl)(nitrosyl)molybdenum] on a layer of the inhibitor AcOH [acetic acid] on amorphous Si₃N₄ with 4.3 NH₂ and 4.3 NH per nm²", "layer": {"each_molecule_binds_by": "AcOH + NH₂* → C₂H₃O₂* + NH₃", "molecules_in_the_full_cell": 5, "molecules_per_nm2": 4.3, "note": "The layer is taken as given here, whether or not it would form and last at a process's temperature."}, "notation": "A star marks what is bound to the surface, and an inhibitor's group is written as its formula in square brackets.", "series": [{"series": "Selective deposition: Mo(MeCp)(CO)₂(NO) [dicarbonyl(methylcyclopentadienyl)(nitrosyl)molybdenum] on a layer of AcOH [acetic acid] on each surface", "what_changes": "the surface"}, {"series": "Selective deposition: each precursor on a layer of AcOH [acetic acid] on amorphous Si₃N₄ with 4.3 NH₂ and 4.3 NH per nm²", "what_changes": "the precursor"}, {"series": "Selective deposition: Mo(MeCp)(CO)₂(NO) [dicarbonyl(methylcyclopentadienyl)(nitrosyl)molybdenum] on a layer of each inhibitor on amorphous Si₃N₄ with 4.3 NH₂ and 4.3 NH per nm²", "what_changes": "the inhibitor"}], "method": {"slab": "The slab was cut from a glass that learned NEP potentials quenched from the melt, and that r²SCAN+rVV10 relaxed to zero stress. Its lower part is held, and the cut bonds there are capped with H. The learned PET-MAD-S 1.6 annealed both the glass and the slab's top, and r²SCAN+rVV10 then chose among several forms. Learned potentials proposed the layer's packing. For this record DFT relaxed all but the 39 held atoms of the slab's 125 (Si₃₁C₁₀H₃₃N₄₁O₁₀), in a periodic cell of 10.73 by 10.87 Å at 87° (1.16 nm²) that is 30 Å high. Those atoms and that height are the full layer's.", "dft": "Plane-wave PAW DFT, with a cutoff of 540 eV (around which the plane waves fade out), the Γ point alone, Gaussian smearing of 0.01 eV and a dipole correction. Each gas is one molecule in a box, at the same cutoff. Structures were converged on r²SCAN+rVV10's own forces, to 0.05 eV/Å, or at worst 0.1, unless a doubt says otherwise, by our optimiser, in which a learned potential only chooses the next point. Each energy is then a single point with a search for lower electronic states, magnetic ones included. The values in HSE06-D3(BJ), optB88-vdW, rev-vdW-DF2 and ωB97M-V are such single points on r²SCAN+rVV10's structures, and not those methods' own minima or saddles.", "search": "The structures were proposed by the potential PET-MAD (PET-MAD-S 1.6, learned from r²SCAN without spin), with D3(BJ) added. For binding, the whole precursor was dropped on the layer from up to 32 starts, and the lowest were briefly annealed with the layer. A reaction's own start counts as bound too, unless the potential's way in to it has a hump that would hinder it. A lower start behind such a hump is noted, or listed as a reaction if it binds by over 1.8 eV. Each search's energies count from the lowest, in DFT, of a few forms of the layer alone, among them any lower one that it had itself made. These reactions were searched, unless a note says otherwise: the sort that is fastest on the clean face and up to two others, at the roomiest places that the layer leaves, and the likeliest of a few sorts of attack on the inhibitor. For each, the precursor was lowered into the layer from up to 32 starts, held with its bonds half made, and annealed. The lowest structures were climbed to saddles, or scanned along those bonds. Where the top was low, the precursor was also drawn back out by stages, to look for a higher point on its way in. DFT then converged the best path's top and its products, but didn't follow the path between them. A saddle has a negative curvature in DFT along the reacting bonds, and may have soft unstable motions besides. Where none was reached, the top is a structure that springs held, without the springs' energy, which can lie above or below the true saddle. Where the way in has a top too, the values are for the one whose free energy at 500 K is estimated to be higher, and each rate takes whichever is higher by its own method and temperature. A second learned potential also annealed some of the best structures, and its structure is used where DFT found that clearly lower. A lower pose or path, or another reaction altogether, may exist.", "warnings": "The optimiser's points go through the program's interface for dynamics, which can warn of a trajectory's energy whenever the search jumps to an unrelated structure. A real change of electronic state at a given structure shows against its single point, and is then listed as a doubt.", "states": "All of these are r²SCAN+rVV10's, unless a key names another method. An atom's number is its place in the cell, and a bonded neighbour is any atom within about 1.3 times the sum of the covalent radii, which at a saddle can be a mere contact. Energies count from the surface before the step, with any arriving gas far away. A slab's gap and edges are those of the whole thin slab at its k-points, surface states and underside included, so they aren't the material's own. The dipole is the whole cell's, and is positive where its positive end is on top. The room above a site is the mean distance to the inhibitors' nearest heavy atom from points 1.5, 3 and 4.5 Å above it, each counted up to 6 Å. Positions are those of the precursor and the atoms that hold it, with the vacuum along +z.", "rates": "Rates are by transition-state theory, from each named method's energies on r²SCAN+rVV10's structures, with a value for each temperature. The spread is the range of the methods' logarithms. rev-vdW-DF2 and optB88-vdW are close kin, so their agreement shows little. Gases are ideal, with their translation, rigid rotation, symmetry number and spin. Calculated vibrations are r²SCAN+rVV10's harmonic ones, of the whole molecule and of the surface's light atoms that it engages. A small imaginary one counts as real, and any under 50 cm⁻¹ is raised to that. Estimated vibrations come from a rule of ours, which turns a gas's rigid motions into soft vibrations and is fitted to calculated ones, so their prefactors are only typical ones. On 919 calculated states, most of them outside that fit, it misses the free energy's thermal part by 12% on average (about 13-fold in a rate at 280 °C), and by far more with bulky ligands, so it's shifted to match a like calculated state where there is one. For a bulky precursor that is bonded or reacting on an insulator's layer, that shift instead comes from fits of ours to how tightly its structure is held, made on about 4,000 calculated states. With each face left out in turn, they miss those states' thermal part by 5% on average (about threefold in a rate at 250 °C). They're less sure in the most crowded states, and at a top that is no saddle. Every site is taken to cover 0.2 nm², to match the calculated one, to ignore its neighbours and to trap each molecule that strikes it while it's empty. Desorption follows from that by detailed balance. “At once” marks a constant over kT/h, about 10¹³ s⁻¹, where this theory fails and no spread is given. A reaction's rate is how fast an unreacted site is converted for good, if that were its only reaction. A product can fall back until its by-product leaves, or until a further step uses it up, which is assumed to take a second. Only the time that a site spends unreacted is counted, so a rate can exceed that step's. The rate includes the wait for a molecule, so it can't exceed the collisions, and methods that all reach that limit may still differ on the barrier. Tunnelling, other conformers and a weakly bound molecule's free gliding are left out, so the spread isn't the whole error. These are single steps on an ideal face, and not rates of growth."}, "known_errors": ["This method's transition states missed our check against measurements: r²SCAN+rVV10 put 18 of 19, mostly of small molecules on silicon and metals, lower against the gas than experiments do, and was off by 0.38 eV on average (76% of their mean size, or 3.7 decades in a rate at 250 °C), and rev-vdW-DF2 by 0.30 eV (59%). A second check judged r²SCAN+rVV10's mean errors by pass marks that we fixed beforehand. Its measurements are mostly of small molecules, and its desorptions mostly of weakly bound ones, near 200 K. The 55 free-energy barriers to desorption from metals were 22% off, mostly too high, which passes, but is no better than guessing one value for all (rev-vdW-DF2 was 30% off, mostly too low, and misses). Without Au and Ag r²SCAN+rVV10's error is 32%, which would miss. The 31 on bare oxides and graphite were 18% off, which passes (rev-vdW-DF2 was 29% off, and misses). The 20 prefactors of desorption were 1.5 decades off, mostly too high, which only just passes, but is no better than guessing one value for all. The 16 free-energy barriers to a first reaction on metals were 26% off, mostly too low, which misses (rev-vdW-DF2 was 26% off, mostly too low, and misses). The 14 free-energy barriers to a layer's decomposition on metals were 51% off, mostly too high, which misses, and is no better than guessing one value for all (rev-vdW-DF2 was 50% off, and misses). The worst was four times too high, in a perfect layer that left its fragments no free site, and 3 more layers gave no value. The 10 chances that a precursor reacts at a collision were 4.2 decades off, too high in 8, which misses, and is no better than guessing one value for all (rev-vdW-DF2 was 4.0 decades off, too high in 8, and misses). About half of those references are our estimates from the dose that saturates a face, whereas the calculation is for its best site. The 12 chances that H₂ or CH₄ reacts at a collision with a metal were 1.6 decades off, too high in 12, which passes (rev-vdW-DF2 was 1.0 decades off, too high in 10, and passes). The 43 full layers' densities were 27% off, which misses. On metals the outcome was right for 42 of 43 molecules that react on heating, and 18 of 27 that leave whole, which misses. Another 5 of its slowest cases hadn't ended. No rate was checked for a precursor of Mo, Ru or Hf, on a native oxide, or for any precursor on a layer.", "The layer is one packing in a small periodic cell, on an ideal slab, and a missing molecule repeats in every cell. A real layer has a range of gaps, and boundaries and dirt, and can spread aside to make room. A co-reactant can also change it, as by hydrolysing a silane's remaining ligands. So these numbers don't say whether a real film grows. No barrier in a layer has been checked against a measurement.", "Forty cases on layers were searched again, from another seed and with twice the effort. In r²SCAN+rVV10, 76 bound states moved by 0.06 eV on average (5% of the binding), and three were lower by 0.2 to 0.9 eV. 126 reactions' tops moved by 0.15 eV (13% of their mean distance from the gas's level): 12 were lower by 0.2 to 1.3 eV, and 14 higher by 0.2 to 1.0. So the fastest rate at 250 °C moved over a hundredfold on 17 of 75 faces. Both searches share their potentials and their rules for sites, and can miss the same path.", "Outside the rates, energies are electronic ones, extrapolated to no smearing, with no zero-point, thermal or entropy terms and no spin–orbit coupling. They hold for this slab and coverage, and the slab's size wasn't varied for this case.", "These are calculated steps on ideal slabs, and no forecast of whether or where a film grows, even where the methods agree. A rule that we built on such steps called 22 of 50 published cases of selective deposition rightly (44%), where always saying “no selectivity” gets 25.", "The Si₃N₄ slab isn't in its lowest form. The values here count from the slab as it was prepared, unless they say otherwise."], "doubts": ["This is one patch of 1.2 nm² of one glass, whose sites differ from each other and from other patches'. Its top has tetrahedra that share an edge, which may be unusually reactive."], "on_the_full_layer": {"doubts": ["Some of these results are doubtful; see the notes after them."], "the_layer_alone": {"room_above_the_roomiest_site_Å": 3.1, "gap_eV": {"r²SCAN+rVV10": 3.98, "HSE06-D3(BJ)": 4.91}, "band_edges_from_the_vacuum_eV": {"r²SCAN+rVV10": {"highest_filled": -5.24, "lowest_empty": -1.26}, "HSE06-D3(BJ)": {"highest_filled": -5.87, "lowest_empty": -0.96}}, "dipole_e_Å": 0.0}, "binding": {"value": {"quantity": "adsorption energy of the whole precursor, which is negative where it binds", "eV": {"r²SCAN+rVV10": -0.88, "HSE06-D3(BJ)": -0.88, "optB88-vdW": -1.07, "rev-vdW-DF2": -0.75, "ωB97M-V": -1.01}, "agreement": "The slab's 5 methods with dispersion agree on the sign, and span 0.32 eV, or 36% of r²SCAN+rVV10's value."}, "held_by": "no bond or hydrogen bond, going by distances", "shortest_distances_Å": {"its O to an inhibitor's H": 2.41}, "height_of_its_Mo_above_the_undisturbed_layer's_highest_heavy_atom_Å": 1.5, "bader_charge_of_the_bound_molecule_e": 0.01}, "reactions": [{"sort": "loss of its CO to the gas", "equation": "Mo(MeCp)(CO)₂(NO) → Mo(MeCp)(CO)(NO)* + CO", "outcome": "DFT converged a saddle. On the way in between the inhibitors, the potential found no hump that lay above both its own top of the reaction and a level 1.1 eV under the gas.", "doubts": ["Some of these results are doubtful; see the notes after them."], "values": [{"quantity": "energy of the saddle, from the layer and the gas apart", "eV": {"r²SCAN+rVV10": 1.73, "HSE06-D3(BJ)": 1.94, "optB88-vdW": 1.61, "rev-vdW-DF2": 2.02, "ωB97M-V": 1.47}, "agreement": "The slab's 5 methods with dispersion agree on the sign, and span 0.55 eV, or 32% of r²SCAN+rVV10's value."}, {"quantity": "barrier, from the bound precursor to the saddle", "eV": {"r²SCAN+rVV10": 2.61, "HSE06-D3(BJ)": 2.81, "optB88-vdW": 2.68, "rev-vdW-DF2": 2.77, "ωB97M-V": 2.49}, "agreement": "The slab's 5 methods with dispersion span 0.32 eV, or 12% of r²SCAN+rVV10's value."}, {"quantity": "that top less the same reaction's on the clean face, each from its own reactants apart, in its own cell and at its own best site, which needn't be the same one", "eV": {"r²SCAN+rVV10": 1.33, "HSE06-D3(BJ)": 1.66, "optB88-vdW": 1.34, "rev-vdW-DF2": 1.49, "ωB97M-V": 1.28}, "agreement": "The slab's 5 methods with dispersion agree on the sign, and span 0.38 eV, or 29% of r²SCAN+rVV10's value."}, {"quantity": "reaction energy with all the products on the surface, from the layer and the gas apart", "eV": {"r²SCAN+rVV10": 1.09, "HSE06-D3(BJ)": 1.09, "optB88-vdW": 0.95, "rev-vdW-DF2": 1.36, "ωB97M-V": 0.56}, "agreement": "The slab's 5 methods with dispersion agree on the sign, and span 0.80 eV, or 73% of r²SCAN+rVV10's value."}, {"quantity": "reaction energy with its last product in the gas, from the layer and the gas apart", "eV": {"r²SCAN+rVV10": 1.29, "HSE06-D3(BJ)": 1.3, "optB88-vdW": 1.21, "rev-vdW-DF2": 1.54, "ωB97M-V": 0.76}, "agreement": "The slab's 5 methods with dispersion agree on the sign, and span 0.78 eV, or 60% of r²SCAN+rVV10's value."}], "states": [{"state": "the reaction's top", "energy_eV": 1.73, "lengths_Å": {"Mo126–N72": 2.41, "Mo126–C142": 2.49}, "height_of_its_Mo_above_the_undisturbed_layer's_highest_heavy_atom_Å": -0.5, "bonded_neighbours_Å": {"N72": "H90 1.02, Si69 1.81, Si59 1.82, Mo126 2.41", "Mo126": "N144 1.79, N72 2.41, C140 1.93, C131 2.38, C130 2.42, C132 2.44, C142 2.49, C128 2.52, C127 2.54", "C142": "O143 1.14, Mo126 2.49"}, "bader_charges_e": {"N72": -1.89, "Mo126": 1.61, "C142": 1.04}, "gap_eV": {"r²SCAN+rVV10": 2.13, "HSE06-D3(BJ)": 2.95}, "dipole_e_Å": -0.5}, {"state": "the products on the surface", "energy_eV": 1.09, "lengths_Å": {"Mo126–N72": 2.34, "Mo126–C142": 5.19}, "height_of_its_Mo_above_the_undisturbed_layer's_highest_heavy_atom_Å": -0.6, "bonded_neighbours_Å": {"N72": "H90 1.02, Si69 1.79, Si59 1.81, Mo126 2.34", "Mo126": "N144 1.79, N72 2.34, C140 1.93, C127 2.32, C128 2.35, C131 2.36, C130 2.36, C132 2.37", "C142": "O143 1.13"}, "bader_charges_e": {"N72": -1.92, "Mo126": 1.52, "C142": 1.21}, "gap_eV": {"r²SCAN+rVV10": 2.23, "HSE06-D3(BJ)": 3.04}, "dipole_e_Å": -0.45}, {"state": "the surface without what leaves", "energy_eV": 1.29, "lengths_Å": {"Mo126–N72": 2.33}, "height_of_its_Mo_above_the_undisturbed_layer's_highest_heavy_atom_Å": -0.6, "bonded_neighbours_Å": {"N72": "H90 1.02, Si69 1.79, Si59 1.81, Mo126 2.33", "Mo126": "N144 1.79, N72 2.33, C140 1.93, C127 2.33, C131 2.36, C128 2.36, C132 2.36, C130 2.37"}, "bader_charges_e": {"N72": -1.92, "Mo126": 1.52}, "gap_eV": {"r²SCAN+rVV10": 2.23, "HSE06-D3(BJ)": 3.04}, "dipole_e_Å": -0.42}], "notes_on_the_results": {"doubts": ["Its saddle wasn't followed down to the reactants and the products."]}}, {"sort": "exchange of its MeCp with the face's N–H", "equation": "N–H* + Mo(MeCp)(CO)₂(NO) → N–Mo(CO)₂(NO)* + MeCpH", "outcome": "DFT converged a saddle, which in the learned potential leads from the whole precursor to the products. On the way in between the inhibitors, the potential found no hump that lay above both its own top of the reaction and a level 1.1 eV under the gas.", "values": [{"quantity": "energy of the saddle, from the layer and the gas apart", "eV": {"r²SCAN+rVV10": 1.81, "HSE06-D3(BJ)": 2.1, "optB88-vdW": 1.66, "rev-vdW-DF2": 2.05, "ωB97M-V": 1.97}, "agreement": "The slab's 5 methods with dispersion agree on the sign, and span 0.44 eV, or 24% of r²SCAN+rVV10's value."}, {"quantity": "barrier, from the bound precursor to the saddle", "eV": {"r²SCAN+rVV10": 2.69, "HSE06-D3(BJ)": 2.98, "optB88-vdW": 2.74, "rev-vdW-DF2": 2.8, "ωB97M-V": 2.98}, "agreement": "The slab's 5 methods with dispersion span 0.29 eV, or 11% of r²SCAN+rVV10's value."}, {"quantity": "that top less the same reaction's on the clean face, each from its own reactants apart, in its own cell and at its own best site, which needn't be the same one", "eV": {"r²SCAN+rVV10": 1.18, "HSE06-D3(BJ)": 1.62, "optB88-vdW": 1.21, "rev-vdW-DF2": 1.33, "ωB97M-V": 1.1}, "agreement": "The slab's 5 methods with dispersion agree on the sign, and span 0.52 eV, or 44% of r²SCAN+rVV10's value."}, {"quantity": "reaction energy with all the products on the surface, from the layer and the gas apart", "eV": {"r²SCAN+rVV10": 0.37, "HSE06-D3(BJ)": 0.46, "optB88-vdW": 0.15, "rev-vdW-DF2": 0.62, "ωB97M-V": 0.31}, "agreement": "The slab's 5 methods with dispersion agree on the sign, and span 0.47 eV, or 127% of r²SCAN+rVV10's value."}, {"quantity": "reaction energy with its last product in the gas, from the layer and the gas apart", "eV": {"r²SCAN+rVV10": 1.32, "HSE06-D3(BJ)": 1.21, "optB88-vdW": 1.15, "rev-vdW-DF2": 1.38, "ωB97M-V": 1.42}, "agreement": "The slab's 5 methods with dispersion agree on the sign, and span 0.27 eV, or 20% of r²SCAN+rVV10's value."}], "notes": ["HSE06-D3(BJ)'s values are less sure, since the program warned of the reaction's top and the products on the surface (dispersion reference change)."], "states": [{"state": "the reaction's top", "energy_eV": 1.81, "lengths_Å": {"H90–C127": 1.47, "Mo126–N72": 2.36, "N72–H90": 1.39, "Mo126–C127": 3.03, "Mo126–C128": 3.41, "Mo126–C130": 3.16, "Mo126–C131": 2.6, "Mo126–C132": 2.58}, "height_of_its_Mo_above_the_undisturbed_layer's_highest_heavy_atom_Å": -0.5, "bonded_neighbours_Å": {"N72": "Si69 1.75, Si59 1.77, Mo126 2.36", "H90": "none", "Mo126": "N144 1.78, N72 2.36, C140 1.98, C142 1.99, C132 2.58, C131 2.60, O94 2.15", "C127": "H133 1.09, C132 1.45, C128 1.46"}, "bader_charges_e": {"N72": -2.1, "H90": 0.36, "Mo126": 1.77, "C127": -0.2}, "gap_eV": {"r²SCAN+rVV10": 2.55, "HSE06-D3(BJ)": 3.31}, "dipole_e_Å": -0.57}, {"state": "the products on the surface", "energy_eV": 0.37, "lengths_Å": {"H90–C127": 1.1, "Mo126–N72": 2.2, "N72–H90": 3.22, "Mo126–C127": 3.43, "Mo126–C128": 3.96, "Mo126–C130": 3.64, "Mo126–C131": 2.78, "Mo126–C132": 2.56}, "height_of_its_Mo_above_the_undisturbed_layer's_highest_heavy_atom_Å": -0.6, "bonded_neighbours_Å": {"N72": "Si69 1.71, Si59 1.72, Mo126 2.20", "H90": "C127 1.10", "Mo126": "N144 1.79, N72 2.20, C142 1.98, C140 2.00, C132 2.56, O94 2.18", "C127": "H90 1.10, H133 1.10, C132 1.50, C128 1.50"}, "bader_charges_e": {"N72": -2.2, "H90": 0.1, "Mo126": 1.78, "C127": -0.01}, "gap_eV": {"r²SCAN+rVV10": 2.04, "HSE06-D3(BJ)": 2.86}, "dipole_e_Å": -0.26}, {"state": "the surface without what leaves", "energy_eV": 1.32, "lengths_Å": {"Mo126–N72": 2.08}, "height_of_its_Mo_above_the_undisturbed_layer's_highest_heavy_atom_Å": -0.9, "bonded_neighbours_Å": {"N72": "Si69 1.72, Si59 1.74, Mo126 2.08", "Mo126": "N144 1.80, N72 2.08, C140 1.94, C142 1.98, O94 2.23"}, "bader_charges_e": {"N72": -2.19, "Mo126": 1.73}, "gap_eV": {"r²SCAN+rVV10": 2.48, "HSE06-D3(BJ)": 3.31}, "dipole_e_Å": -0.55}]}, {"sort": "an attack at a lone pair of the inhibitor's O", "equation": "[C₂H₃O₂]* + Mo(MeCp)(CO)₂(NO) → [C₂H₃O₂]Mo(MeCp)(CO)(NO)* + CO", "outcome": "DFT converged a saddle. On the way in between the inhibitors, the potential found no hump that lay above both its own top of the reaction and a level 1.1 eV under the gas.", "doubts": ["Some of these results are doubtful; see the notes after them."], "values": [{"quantity": "energy of the saddle, from the layer and the gas apart", "eV": {"r²SCAN+rVV10": 1.1, "HSE06-D3(BJ)": 1.17, "optB88-vdW": 0.86, "rev-vdW-DF2": 1.16, "ωB97M-V": 1.01}, "agreement": "The slab's 5 methods with dispersion agree on the sign, and span 0.31 eV, or 28% of r²SCAN+rVV10's value."}, {"quantity": "barrier, from the bound precursor to the saddle", "eV": {"r²SCAN+rVV10": 1.99, "HSE06-D3(BJ)": 2.04, "optB88-vdW": 1.93, "rev-vdW-DF2": 1.91, "ωB97M-V": 2.02}, "agreement": "The slab's 5 methods with dispersion span 0.13 eV, or 7% of r²SCAN+rVV10's value."}, {"quantity": "reaction energy with all the products on the surface, from the layer and the gas apart", "eV": {"r²SCAN+rVV10": 0.76, "HSE06-D3(BJ)": 0.65, "optB88-vdW": 0.5, "rev-vdW-DF2": 0.81, "ωB97M-V": 0.35}, "agreement": "The slab's 5 methods with dispersion agree on the sign, and span 0.46 eV, or 61% of r²SCAN+rVV10's value."}, {"quantity": "reaction energy with its last product in the gas, from the layer and the gas apart", "eV": {"r²SCAN+rVV10": 0.87, "HSE06-D3(BJ)": 0.78, "optB88-vdW": 0.66, "rev-vdW-DF2": 0.92, "ωB97M-V": 0.46}, "agreement": "The slab's 5 methods with dispersion agree on the sign, and span 0.46 eV, or 53% of r²SCAN+rVV10's value."}], "states": [{"state": "the reaction's top", "energy_eV": 1.1, "lengths_Å": {"Mo126–O101": 2.45, "Mo126–C140": 2.53}, "height_of_its_Mo_above_the_undisturbed_layer's_highest_heavy_atom_Å": 1.3, "bonded_neighbours_Å": {"O101": "C99 1.22, Mo126 2.45", "Mo126": "N144 1.80, C142 1.95, C127 2.29, C132 2.31, C131 2.36, C128 2.40, C130 2.41, C140 2.53, O101 2.45", "C140": "O141 1.15, Mo126 2.53"}, "bader_charges_e": {"O101": -1.25, "Mo126": 1.56, "C140": 0.97}, "gap_eV": {"r²SCAN+rVV10": 1.91, "HSE06-D3(BJ)": 2.68}, "dipole_e_Å": -0.4}, {"state": "the products on the surface", "energy_eV": 0.76, "lengths_Å": {"Mo126–O101": 2.22, "Mo126–C140": 5.44}, "height_of_its_Mo_above_the_undisturbed_layer's_highest_heavy_atom_Å": 0.9, "bonded_neighbours_Å": {"O101": "C99 1.23, Mo126 2.22", "Mo126": "N144 1.80, C142 1.93, C127 2.29, C128 2.31, C130 2.37, C132 2.38, C131 2.41, O101 2.22", "C140": "O141 1.13"}, "bader_charges_e": {"O101": -1.25, "Mo126": 1.53, "C140": 1.21}, "gap_eV": {"r²SCAN+rVV10": 2.12, "HSE06-D3(BJ)": 3.04}, "dipole_e_Å": -0.47}, {"state": "the surface without what leaves", "energy_eV": 0.87, "lengths_Å": {"Mo126–O101": 2.22}, "height_of_its_Mo_above_the_undisturbed_layer's_highest_heavy_atom_Å": 0.9, "bonded_neighbours_Å": {"O101": "C99 1.23, Mo126 2.22", "Mo126": "N144 1.80, C142 1.93, C127 2.29, C128 2.30, C130 2.37, C132 2.39, C131 2.41, O101 2.22"}, "bader_charges_e": {"O101": -1.25, "Mo126": 1.53}, "gap_eV": {"r²SCAN+rVV10": 2.17, "HSE06-D3(BJ)": 3.09}, "dipole_e_Å": -0.42}], "positions_Å": {"the reaction's top": "C99 6.96 7.74 15.10; O101 8.03 7.87 15.67; Mo126 8.73 7.83 18.02; C127 8.92 9.23 19.83; C128 8.75 10.12 18.72; C129 9.74 11.15 18.30; C130 7.48 9.89 18.17; C131 6.82 8.87 18.95; C132 7.71 8.49 19.98; H133 9.78 9.18 20.47; H134 9.57 12.07 18.86; H135 9.65 11.39 17.23; H136 10.76 10.82 18.50; H137 7.07 10.38 17.30; H138 5.81 8.52 18.83; H139 7.52 7.74 20.74; C140 7.08 5.95 17.63; O141 6.54 5.33 18.44; C142 10.50 8.18 17.28; O143 11.59 8.52 17.05; N144 9.35 6.36 18.83; O145 9.70 5.50 19.57"}, "notes_on_the_results": {"doubts": ["Its saddle wasn't followed down to the reactants and the products."]}}], "rates": {"celsius": [150, 250, 350], "gas_pressure_Pa": 10, "log10_collisions_with_a_site_per_second": [4.2, 4.2, 4.1], "the_whole_molecule": {"vibrations": "estimated", "entropy_of_adsorption_J_per_mol_K_at_250_C_and_1_bar": -191, "desorption": {"log10_prefactor_per_second_at_250_C": 17.9, "arrhenius_activation_energy_eV_at_250_C": {"r²SCAN+rVV10": 0.77, "rev-vdW-DF2": 0.64, "optB88-vdW": 0.96, "HSE06-D3(BJ)": 0.76, "ωB97M-V": 0.9}, "log10_rate_constant_per_second": {"r²SCAN+rVV10": [8.7, 10.5, 11.6], "rev-vdW-DF2": [10.3, 11.8, 12.7], "optB88-vdW": [6.4, 8.6, 10.1], "HSE06-D3(BJ)": [8.8, 10.6, 11.7], "ωB97M-V": [7.1, 9.2, 10.6], "spread": [3.9, 3.2, 2.6]}}, "log10_share_of_sites_taken_if_it_did_not_react": {"r²SCAN+rVV10": [-4.5, -6.3, -7.5], "rev-vdW-DF2": [-6.1, -7.6, -8.6], "optB88-vdW": [-2.2, -4.5, -6.0], "HSE06-D3(BJ)": [-4.6, -6.4, -7.6], "ωB97M-V": [-2.9, -5.1, -6.5], "spread": [3.9, 3.1, 2.6]}}, "reactions": [{"equation": "Mo(MeCp)(CO)₂(NO) → Mo(MeCp)(CO)(NO)* + CO", "vibrations": "estimated", "over_its_transition_state_from_the_bound_molecule": {"log10_prefactor_per_second_at_250_C": 11.4, "log10_rate_constant_per_second": {"r²SCAN+rVV10": [-19.3, -13.5, -9.5], "rev-vdW-DF2": [-21.2, -15.0, -10.8], "optB88-vdW": [-20.2, -14.2, -10.1], "HSE06-D3(BJ)": [-21.8, -15.4, -11.1], "ωB97M-V": [-17.9, -12.3, -8.5], "spread": [3.9, 3.1, 2.6]}}, "log10_rate_per_site_per_second_if_it_were_the_only_reaction": {"r²SCAN+rVV10": [-23.8, -19.8, -17.0], "rev-vdW-DF2": [-27.3, -22.6, -19.4], "optB88-vdW": [-22.4, -18.7, -16.1], "HSE06-D3(BJ)": [-26.4, -21.8, -18.7], "ωB97M-V": [-20.8, -17.3, -14.9], "spread": [6.5, 5.3, 4.5]}}, {"equation": "N–H* + Mo(MeCp)(CO)₂(NO) → N–Mo(CO)₂(NO)* + MeCpH", "vibrations": "estimated", "over_its_transition_state_from_the_bound_molecule": {"log10_prefactor_per_second_at_250_C": 11.4, "log10_rate_constant_per_second": {"r²SCAN+rVV10": [-18.9, -13.1, -9.2], "rev-vdW-DF2": [-20.3, -14.2, -10.1], "optB88-vdW": [-19.5, -13.6, -9.6], "HSE06-D3(BJ)": [-22.3, -15.9, -11.5], "ωB97M-V": [-22.4, -15.9, -11.5], "spread": [3.5, 2.8, 2.3]}}, "log10_rate_per_site_per_second_if_it_were_the_only_reaction": {"r²SCAN+rVV10": [-23.4, -19.4, -16.7], "rev-vdW-DF2": [-26.3, -21.8, -18.7], "optB88-vdW": [-21.7, -18.1, -15.6], "HSE06-D3(BJ)": [-26.9, -22.3, -19.1], "ωB97M-V": [-25.3, -21.0, -18.0], "spread": [5.2, 4.2, 3.5]}}, {"equation": "[C₂H₃O₂]* + Mo(MeCp)(CO)₂(NO) → [C₂H₃O₂]Mo(MeCp)(CO)(NO)* + CO, where the inhibitor's group is in square brackets", "vibrations": "estimated", "over_its_transition_state_from_the_bound_molecule": {"log10_prefactor_per_second_at_250_C": 12.3, "arrhenius_activation_energy_eV_at_250_C": {"r²SCAN+rVV10": 1.96, "rev-vdW-DF2": 1.88, "optB88-vdW": 1.9, "HSE06-D3(BJ)": 2.01, "ωB97M-V": 1.99}, "log10_rate_constant_per_second": {"r²SCAN+rVV10": [-11.0, -6.5, -3.5], "rev-vdW-DF2": [-10.1, -5.8, -2.9], "optB88-vdW": [-10.3, -6.0, -3.0], "HSE06-D3(BJ)": [-11.7, -7.1, -4.0], "ωB97M-V": [-11.4, -6.9, -3.8], "spread": [1.6, 1.3, 1.1]}}, "log10_reverse_rate_constant_per_second": {"r²SCAN+rVV10": [7.8, 8.5, 9.0], "rev-vdW-DF2": [7.6, 8.4, 8.9], "optB88-vdW": [7.6, 8.3, 8.9], "HSE06-D3(BJ)": [5.6, 6.8, 7.6], "ωB97M-V": [4.0, 5.4, 6.4], "spread": [3.8, 3.1, 2.6]}, "desorption_of_its_by_product": "at once", "log10_chance_that_a_colliding_molecule_reacts_before_it_leaves": {"r²SCAN+rVV10": [-19.7, -17.0, -15.1], "rev-vdW-DF2": [-20.4, -17.6, -15.6], "optB88-vdW": [-16.7, -14.6, -13.1], "HSE06-D3(BJ)": [-20.4, -17.6, -15.7], "ωB97M-V": [-18.5, -16.1, -14.4], "spread": [3.7, 3.0, 2.6]}, "log10_rate_per_site_per_second_if_it_were_the_only_reaction": {"r²SCAN+rVV10": [-15.5, -12.8, -11.0], "rev-vdW-DF2": [-16.2, -13.4, -11.5], "optB88-vdW": [-12.5, -10.5, -9.0], "HSE06-D3(BJ)": [-16.2, -13.5, -11.6], "ωB97M-V": [-14.3, -11.9, -10.3], "spread": [3.7, 3.0, 2.6]}}]}, "notes_on_the_results": {"doubts": ["D3's coefficients for Mo switch near these structures, by a step of about 0.12 eV for each such atom, so HSE06-D3(BJ)'s values are less sure."]}}, "on_the_layer_with_one_molecule_missing": {"the_layer_alone": {"room_above_the_roomiest_site_Å": 3.6, "gap_eV": {"r²SCAN+rVV10": 4.02, "HSE06-D3(BJ)": 4.93}, "band_edges_from_the_vacuum_eV": {"r²SCAN+rVV10": {"highest_filled": -5.16, "lowest_empty": -1.15}, "HSE06-D3(BJ)": {"highest_filled": -5.79, "lowest_empty": -0.87}}, "dipole_e_Å": 0.08}, "binding": {"value": {"quantity": "adsorption energy of the whole precursor, which is negative where it binds", "eV": {"r²SCAN+rVV10": -0.86, "HSE06-D3(BJ)": -0.9, "optB88-vdW": -0.99, "rev-vdW-DF2": -0.72, "ωB97M-V": -0.97}, "agreement": "The slab's 5 methods with dispersion agree on the sign, and span 0.27 eV, or 31% of r²SCAN+rVV10's value."}, "held_by": "no bond or hydrogen bond, going by distances", "shortest_distances_Å": {"its O to the face's Si": 2.9}, "height_of_its_Mo_above_the_undisturbed_layer's_highest_heavy_atom_Å": 1.0, "bader_charge_of_the_bound_molecule_e": -0.01}, "reactions": [{"sort": "loss of its CO to the gas", "equation": "Mo(MeCp)(CO)₂(NO) → Mo(MeCp)(CO)(NO)* + CO", "outcome": "DFT converged a saddle, which in the learned potential leads from the whole precursor to the products. On the way in between the inhibitors, the potential found no hump that lay above both its own top of the reaction and a level 1.1 eV under the gas.", "values": [{"quantity": "energy of the saddle, from the layer and the gas apart", "eV": {"r²SCAN+rVV10": 0.98, "HSE06-D3(BJ)": 1.09, "optB88-vdW": 0.74, "rev-vdW-DF2": 1.17, "ωB97M-V": 0.75}, "agreement": "The slab's 5 methods with dispersion agree on the sign, and span 0.43 eV, or 44% of r²SCAN+rVV10's value."}, {"quantity": "barrier, from the bound precursor to the saddle", "eV": {"r²SCAN+rVV10": 1.84, "HSE06-D3(BJ)": 1.99, "optB88-vdW": 1.73, "rev-vdW-DF2": 1.89, "ωB97M-V": 1.73}, "agreement": "The slab's 5 methods with dispersion span 0.26 eV, or 14% of r²SCAN+rVV10's value."}, {"quantity": "that top less the same reaction's on the clean face, each from its own reactants apart, in its own cell and at its own best site, which needn't be the same one", "eV": {"r²SCAN+rVV10": 0.58, "HSE06-D3(BJ)": 0.82, "optB88-vdW": 0.48, "rev-vdW-DF2": 0.64, "ωB97M-V": 0.56}, "agreement": "The slab's 5 methods with dispersion agree on the sign, and span 0.34 eV, or 59% of r²SCAN+rVV10's value."}, {"quantity": "reaction energy with all the products on the surface, from the layer and the gas apart", "eV": {"r²SCAN+rVV10": 0.53, "HSE06-D3(BJ)": 0.45, "optB88-vdW": 0.29, "rev-vdW-DF2": 0.72, "ωB97M-V": 0.01}, "agreement": "The slab's 5 methods with dispersion agree on the sign, and span 0.71 eV, or 134% of r²SCAN+rVV10's value."}, {"quantity": "reaction energy with its last product in the gas, from the layer and the gas apart", "eV": {"r²SCAN+rVV10": 0.68, "HSE06-D3(BJ)": 0.61, "optB88-vdW": 0.5, "rev-vdW-DF2": 0.86, "ωB97M-V": 0.18}, "agreement": "The slab's 5 methods with dispersion agree on the sign, and span 0.68 eV, or 100% of r²SCAN+rVV10's value."}], "states": [{"state": "the reaction's top", "energy_eV": 0.98, "lengths_Å": {"Mo122–N72": 2.3, "Mo122–C138": 2.46}, "height_of_its_Mo_above_the_undisturbed_layer's_highest_heavy_atom_Å": -0.6, "bonded_neighbours_Å": {"N72": "H90 1.02, Si59 1.82, Si69 1.82, Mo122 2.30", "Mo122": "N140 1.80, N72 2.30, C136 1.94, C126 2.40, C127 2.45, C124 2.46, C138 2.46, C128 2.48, C123 2.48", "C138": "O139 1.15, Mo122 2.46"}, "bader_charges_e": {"N72": -1.86, "Mo122": 1.59, "C138": 1.01}, "gap_eV": {"r²SCAN+rVV10": 1.99, "HSE06-D3(BJ)": 2.78}, "dipole_e_Å": -0.45}, {"state": "the products on the surface", "energy_eV": 0.53, "lengths_Å": {"Mo122–N72": 2.3, "Mo122–C138": 5.38}, "height_of_its_Mo_above_the_undisturbed_layer's_highest_heavy_atom_Å": -0.7, "bonded_neighbours_Å": {"N72": "H90 1.02, Si69 1.80, Si59 1.81, Mo122 2.30", "Mo122": "N140 1.79, N72 2.30, C136 1.93, C123 2.31, C124 2.33, C126 2.35, C127 2.39, C128 2.39", "C138": "O139 1.13"}, "bader_charges_e": {"N72": -1.9, "Mo122": 1.5, "C138": 1.21}, "gap_eV": {"r²SCAN+rVV10": 2.39, "HSE06-D3(BJ)": 3.24}, "dipole_e_Å": -0.41}, {"state": "the surface without what leaves", "energy_eV": 0.68, "lengths_Å": {"Mo122–N72": 2.3}, "height_of_its_Mo_above_the_undisturbed_layer's_highest_heavy_atom_Å": -0.7, "bonded_neighbours_Å": {"N72": "H90 1.02, Si69 1.80, Si59 1.81, Mo122 2.30", "Mo122": "N140 1.79, N72 2.30, C136 1.94, C123 2.32, C124 2.33, C126 2.34, C127 2.38, C128 2.39"}, "bader_charges_e": {"N72": -1.9, "Mo122": 1.5}, "gap_eV": {"r²SCAN+rVV10": 2.4, "HSE06-D3(BJ)": 3.26}, "dipole_e_Å": -0.37}]}, {"sort": "exchange of its MeCp with the face's N–H", "equation": "N–H* + Mo(MeCp)(CO)₂(NO) → N–Mo(CO)₂(NO)* + MeCpH"}, {"sort": "an attack at a lone pair of the inhibitor's O", "equation": "[C₂H₃O₂]* + Mo(MeCp)(CO)₂(NO) → [C₂H₃O₂]Mo(MeCp)(CO)(NO)* + CO", "outcome": "DFT converged a saddle, which in the learned potential leads from the whole precursor to the products. On the way in between the inhibitors, the potential found no hump that lay above both its own top of the reaction and a level 1.1 eV under the gas.", "values": [{"quantity": "energy of the saddle, from the layer and the gas apart", "eV": {"r²SCAN+rVV10": 0.81, "HSE06-D3(BJ)": 0.9, "optB88-vdW": 0.58, "rev-vdW-DF2": 0.93, "ωB97M-V": 0.64}, "agreement": "The slab's 5 methods with dispersion agree on the sign, and span 0.35 eV, or 43% of r²SCAN+rVV10's value."}, {"quantity": "barrier, from the bound precursor to the saddle", "eV": {"r²SCAN+rVV10": 1.67, "HSE06-D3(BJ)": 1.8, "optB88-vdW": 1.58, "rev-vdW-DF2": 1.65, "ωB97M-V": 1.61}, "agreement": "The slab's 5 methods with dispersion span 0.22 eV, or 13% of r²SCAN+rVV10's value."}, {"quantity": "reaction energy with all the products on the surface, from the layer and the gas apart", "eV": {"r²SCAN+rVV10": 0.47, "HSE06-D3(BJ)": 0.43, "optB88-vdW": 0.24, "rev-vdW-DF2": 0.6, "ωB97M-V": 0.06}, "agreement": "The slab's 5 methods with dispersion agree on the sign, and span 0.54 eV, or 115% of r²SCAN+rVV10's value."}, {"quantity": "reaction energy with its last product in the gas, from the layer and the gas apart", "eV": {"r²SCAN+rVV10": 0.77, "HSE06-D3(BJ)": 0.72, "optB88-vdW": 0.61, "rev-vdW-DF2": 0.87, "ωB97M-V": 0.35}, "agreement": "The slab's 5 methods with dispersion agree on the sign, and span 0.52 eV, or 68% of r²SCAN+rVV10's value."}], "states": [{"state": "the reaction's top", "energy_eV": 0.81, "lengths_Å": {"Mo122–O118": 2.44, "Mo122–C136": 2.44}, "height_of_its_Mo_above_the_undisturbed_layer's_highest_heavy_atom_Å": 0.6, "bonded_neighbours_Å": {"O118": "C116 1.23, Mo122 2.44", "Mo122": "N140 1.79, C138 1.94, C123 2.31, C124 2.35, C128 2.39, C126 2.41, C127 2.41, C136 2.44, O118 2.44", "C136": "O137 1.14, Mo122 2.44"}, "bader_charges_e": {"O118": -1.26, "Mo122": 1.58, "C136": 1.01}, "gap_eV": {"r²SCAN+rVV10": 1.98, "HSE06-D3(BJ)": 2.76}, "dipole_e_Å": -0.24}, {"state": "the products on the surface", "energy_eV": 0.47, "lengths_Å": {"Mo122–O118": 2.17, "Mo122–C136": 3.84}, "height_of_its_Mo_above_the_undisturbed_layer's_highest_heavy_atom_Å": 0.6, "bonded_neighbours_Å": {"O118": "C116 1.24, Mo122 2.17", "Mo122": "N140 1.79, C138 1.94, C123 2.30, C124 2.32, C126 2.39, C128 2.40, C127 2.43, O118 2.17", "C136": "O137 1.13"}, "bader_charges_e": {"O118": -1.26, "Mo122": 1.55, "C136": 1.18}, "gap_eV": {"r²SCAN+rVV10": 2.35, "HSE06-D3(BJ)": 3.21}, "dipole_e_Å": -0.45}, {"state": "the surface without what leaves", "energy_eV": 0.77, "lengths_Å": {"Mo122–O118": 2.18}, "height_of_its_Mo_above_the_undisturbed_layer's_highest_heavy_atom_Å": 0.6, "bonded_neighbours_Å": {"O118": "C116 1.24, Mo122 2.18", "Mo122": "N140 1.79, C138 1.94, C123 2.29, C124 2.31, C126 2.39, C128 2.40, C127 2.43, O118 2.18"}, "bader_charges_e": {"O118": -1.27, "Mo122": 1.55}, "gap_eV": {"r²SCAN+rVV10": 2.47, "HSE06-D3(BJ)": 3.3}, "dipole_e_Å": -0.47}], "positions_Å": {"the reaction's top": "C116 6.00 2.41 15.02; O118 6.13 1.22 15.30; Mo122 7.17 0.35 17.32; C123 9.22 -0.46 18.02; C124 8.23 -1.29 18.63; C125 8.02 -1.47 20.10; C126 7.59 -2.01 17.59; C127 8.17 -1.62 16.35; C128 9.20 -0.69 16.60; H129 9.87 0.21 18.55; H130 8.28 -0.56 20.65; H131 8.65 -2.28 20.47; H132 6.98 -1.72 20.32; H133 6.79 -2.72 17.73; H134 7.89 -1.98 15.36; H135 9.83 -0.22 15.86; C136 4.95 -0.49 16.75; O137 3.83 -0.44 16.98; C138 6.07 0.79 18.86; O139 5.49 0.99 19.85; N140 7.92 1.97 17.34; O141 8.66 2.91 17.40"}}], "rates": {"celsius": [150, 250, 350], "gas_pressure_Pa": 10, "log10_collisions_with_a_site_per_second": [4.2, 4.2, 4.1], "the_whole_molecule": {"vibrations": "estimated", "entropy_of_adsorption_J_per_mol_K_at_250_C_and_1_bar": -191, "desorption": {"log10_prefactor_per_second_at_250_C": 17.9, "arrhenius_activation_energy_eV_at_250_C": {"r²SCAN+rVV10": 0.75, "rev-vdW-DF2": 0.61, "optB88-vdW": 0.88, "HSE06-D3(BJ)": 0.78, "ωB97M-V": 0.86}, "log10_rate_constant_per_second": {"r²SCAN+rVV10": [8.9, 10.7, 11.8], "rev-vdW-DF2": [10.6, 12.0, 13.0], "optB88-vdW": [7.4, 9.4, 10.8], "HSE06-D3(BJ)": [8.6, 10.4, 11.6], "ωB97M-V": [7.7, 9.6, 10.9], "spread": [3.2, 2.6, 2.2]}}, "log10_share_of_sites_taken_if_it_did_not_react": {"r²SCAN+rVV10": [-4.7, -6.5, -7.7], "rev-vdW-DF2": [-6.4, -7.9, -8.8], "optB88-vdW": [-3.2, -5.3, -6.6], "HSE06-D3(BJ)": [-4.4, -6.2, -7.4], "ωB97M-V": [-3.5, -5.5, -6.8], "spread": [3.2, 2.6, 2.2]}}, "reactions": [{"equation": "Mo(MeCp)(CO)₂(NO) → Mo(MeCp)(CO)(NO)* + CO", "vibrations": "calculated and estimated", "over_its_transition_state_from_the_bound_molecule": {"log10_prefactor_per_second_at_250_C": 12.1, "log10_rate_constant_per_second": {"r²SCAN+rVV10": [-9.6, -5.4, -2.6], "rev-vdW-DF2": [-10.1, -5.9, -3.0], "optB88-vdW": [-8.3, -4.4, -1.7], "HSE06-D3(BJ)": [-11.3, -6.8, -3.8], "ωB97M-V": [-8.2, -4.3, -1.7], "spread": [3.1, 2.5, 2.1]}}, "log10_rate_per_site_per_second_if_it_were_the_only_reaction": {"r²SCAN+rVV10": [-14.3, -11.9, -10.3], "rev-vdW-DF2": [-16.5, -13.7, -11.8], "optB88-vdW": [-11.5, -9.6, -8.4], "HSE06-D3(BJ)": [-15.6, -13.0, -11.2], "ωB97M-V": [-11.6, -9.8, -8.5], "spread": [5.0, 4.1, 3.4]}}, {"equation": "N–H* + Mo(MeCp)(CO)₂(NO) → N–Mo(CO)₂(NO)* + MeCpH"}, {"equation": "[C₂H₃O₂]* + Mo(MeCp)(CO)₂(NO) → [C₂H₃O₂]Mo(MeCp)(CO)(NO)* + CO, where the inhibitor's group is in square brackets", "vibrations": "calculated and estimated", "over_its_transition_state_from_the_bound_molecule": {"log10_prefactor_per_second_at_250_C": 13.0, "arrhenius_activation_energy_eV_at_250_C": {"r²SCAN+rVV10": 1.64, "rev-vdW-DF2": 1.62, "optB88-vdW": 1.55, "HSE06-D3(BJ)": 1.77, "ωB97M-V": 1.58}, "log10_rate_constant_per_second": {"r²SCAN+rVV10": [-6.5, -2.8, -0.3], "rev-vdW-DF2": [-6.2, -2.6, -0.1], "optB88-vdW": [-5.4, -1.9, 0.5], "HSE06-D3(BJ)": [-8.0, -4.0, -1.3], "ωB97M-V": [-5.9, -2.3, 0.2], "spread": [2.6, 2.1, 1.8]}}, "log10_reverse_rate_constant_per_second": {"r²SCAN+rVV10": [8.6, 9.3, 9.9], "rev-vdW-DF2": [8.7, 9.4, 9.9], "optB88-vdW": [8.4, 9.2, 9.7], "HSE06-D3(BJ)": [6.9, 8.0, 8.7], "ωB97M-V": [5.6, 6.9, 7.8], "spread": [3.1, 2.5, 2.1]}, "desorption_of_its_by_product": {"log10_rate_constant_per_second": {"r²SCAN+rVV10": [12.6, "at once", "at once"], "rev-vdW-DF2": [12.9, "at once", "at once"], "optB88-vdW": [11.7, 12.3, 12.8], "HSE06-D3(BJ)": [12.6, "at once", "at once"], "ωB97M-V": [12.6, "at once", "at once"], "spread": [1.2, null, null]}}, "log10_chance_that_a_colliding_molecule_reacts_before_it_leaves": {"r²SCAN+rVV10": [-15.5, -13.5, -12.1], "rev-vdW-DF2": [-16.9, -14.6, -13.0], "optB88-vdW": [-12.8, -11.3, -10.3], "HSE06-D3(BJ)": [-16.6, -14.4, -12.8], "ωB97M-V": [-13.5, -11.9, -10.7], "spread": [4.1, 3.3, 2.7]}, "log10_rate_per_site_per_second_if_it_were_the_only_reaction": {"r²SCAN+rVV10": [-11.3, -9.3, -8.0], "rev-vdW-DF2": [-12.7, -10.5, -8.9], "optB88-vdW": [-8.6, -7.2, -6.2], "HSE06-D3(BJ)": [-12.4, -10.2, -8.7], "ωB97M-V": [-9.3, -7.7, -6.6], "spread": [4.1, 3.3, 2.7]}}]}}, "run_times": ["annealing of the layer with the learned potential PET-MAD and D3(BJ), 2 runs (121 to 125 atoms): 413 to 1,062 s each on 16 vCPUs (AMD EPYC).", "search for the precursor's poses on the layer with the learned potential PET-MAD and D3(BJ), 2 runs (141 to 145 atoms): 1,076 to 1,119 s each on 16 vCPUs (AMD EPYC).", "search for the precursor's reaction in the layer with the learned potential PET-MAD and D3(BJ), 6 runs (141 to 145 atoms): 2,767 to 4,716 s each on 16 vCPUs (AMD EPYC).", "r²SCAN+rVV10 relaxation of a molecule in the DFT code, with the learned potential PET-MAD choosing the steps (20 atoms): 102 s on 16 vCPUs (Intel Xeon).", "r²SCAN+rVV10 single point of a molecule in the DFT code, with a search for lower electronic states (20 atoms): 65 s on 16 vCPUs (AMD EPYC).", "r²SCAN+rVV10 relaxation, with the learned potential PET-MAD choosing the steps, 28 runs (121 to 145 atoms): 20 to 410 s each on 16 vCPUs (AMD EPYC, Intel Xeon).", "anneals by molecular dynamics, and relaxations with a learned potential, and not DFT, 8 runs (141 to 145 atoms): 157 to 237 s each on one shared H100.", "r²SCAN+rVV10 single point, with a search for lower electronic states, 22 runs (121 to 145 atoms): 69 to 306 s each on 16 vCPUs (AMD EPYC, Intel Xeon).", "r²SCAN+rVV10 search for a saddle in the DFT code, with the learned potential PET-MAD choosing the steps, 10 runs (141 to 145 atoms): 109 to 1,027 s each on 16 vCPUs (AMD EPYC, Intel Xeon).", "r²SCAN+rVV10 relaxation of a molecule in the DFT code, with the learned potential PET-MAD choosing the steps, 2 runs (2 to 14 atoms): 14 to 28 s each on 8 vCPUs (AMD EPYC).", "r²SCAN+rVV10 single point of a molecule in the DFT code, with a search for lower electronic states, 2 runs (2 to 14 atoms): 18 to 49 s each on 8 vCPUs (AMD EPYC).", "rev-vdW-DF2 single point, with a search for lower electronic states, 2 runs (121 to 125 atoms): 44 s each on 16 vCPUs (AMD EPYC).", "optB88-vdW single point, with a search for lower electronic states, 2 runs (121 to 125 atoms): 45 to 49 s each on 16 vCPUs (AMD EPYC).", "HSE06-D3(BJ) single point, with a search for lower electronic states, 2 runs (121 to 125 atoms): 14 to 20 s each on one H200.", "ωB97M-V single point, with a search for lower electronic states (125 atoms): 32 s on one H100.", "rev-vdW-DF2 single point of a molecule in the DFT code, with a search for lower electronic states (20 atoms): 19 s on 16 vCPUs (AMD EPYC).", "optB88-vdW single point of a molecule in the DFT code, with a search for lower electronic states (20 atoms): 22 s on 16 vCPUs (AMD EPYC).", "HSE06-D3(BJ) single point of a molecule in the DFT code, with a search for lower electronic states (20 atoms): 12 s on one H100.", "ωB97M-V single point of a molecule in the DFT code, with a search for lower electronic states (20 atoms): 24 s on one H100.", "rev-vdW-DF2 single point of a molecule in the DFT code, with a search for lower electronic states, 2 runs (2 to 14 atoms): 12 to 30 s each on 8 vCPUs (AMD EPYC).", "optB88-vdW single point of a molecule in the DFT code, with a search for lower electronic states, 2 runs (2 to 14 atoms): 10 to 28 s each on 8 vCPUs (AMD EPYC).", "HSE06-D3(BJ) single point of a molecule in the DFT code, with a search for lower electronic states, 2 runs (2 to 14 atoms): 11 to 113 s each on 8 vCPUs (AMD EPYC, Intel Xeon).", "ωB97M-V single point of a molecule in the DFT code, with a search for lower electronic states, 2 runs (2 to 14 atoms): 28 to 274 s each on 8 vCPUs (AMD EPYC, Intel Xeon).", "rev-vdW-DF2 single points on 10 structures in the DFT code, with a search for lower electronic states, 2 runs (141 to 145 atoms): 365 to 465 s each on 16 vCPUs (AMD EPYC).", "optB88-vdW single points on 10 structures in the DFT code, with a search for lower electronic states, 2 runs (141 to 145 atoms): 914 to 1,094 s each on 16 vCPUs (Intel Xeon).", "HSE06-D3(BJ) single points on 10 structures in the DFT code, with a search for lower electronic states, 2 runs (141 to 145 atoms): 5,649 to 6,214 s each on 16 vCPUs (Intel Xeon).", "ωB97M-V single points on 10 structures in the DFT code, with a search for lower electronic states, 2 runs (141 to 145 atoms): 15,035 to 17,883 s each on 16 vCPUs (Intel Xeon).", "ωB97M-V single point, with a search for lower electronic states (121 atoms): 24 s on one H200.", "r²SCAN+rVV10 force constants by finite differences in the DFT code, 7 runs (20 to 141 atoms): 55 to 2,587 s each on 16 vCPUs (AMD EPYC, Intel Xeon)."]}